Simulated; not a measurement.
{"formula": "LiAuF5", "space_group": "P-1", "property": "orbital make-up of the electronic states", "method": {"name": "r²SCAN, with Löwdin's projections of the states", "program": "our DFT code", "known_error": "In our tests on 61 crystals, our DFT code and VASP agreed within 0.05 eV on a centre and 1 point on a share nine times in ten, but another choice of orbitals often changes a share by 10 to 60% of itself, and typically moves a centre by 0.1 eV, or by 0.3 for an early metal's d and 0.7 for a metal's p."}, "notes": ["Our DFT code projects the states on free atoms' orbitals, made orthogonal by Löwdin's method, and our own script averages over energy, so counts and shares are approximate.", "A shell's centre is the mean energy of the middle 80% of its filled states, over all its element's atoms, and its marks are the means around their 10% and 90% points. Its count includes its share of the bonds, so a formally empty shell has one too.", "What a shell has below the lowest energy that is counted, as in the 2s bands of N, O and F, is left out, so its count can be short.", "Energies are from the valence-band top, and states are counted down to −12 eV. A shell may have gaps between its marks, so its centre is a mean and needn't be a level. Weight in a distant band can pull a mark far out, and the centre too.", "The shares of the highest filled and the lowest empty state are means over any states that are degenerate with them. Those within 0.3 eV can differ, since a flatter band nearby can outweigh that state.", "The rest of the states lies in shells that aren't named, such as most elements' outer s, or in no orbital, as between the atoms. Most metals' empty p shells aren't projected on, so their neighbours' counts and shares take in part of that weight.", "These states are calculated without spin–orbit coupling, which would split Au 5d.", "The remaining notes are on the crystal's structure and ground state.", "In our tests on compounds of Rh, Ir, Pd, Pt or Au with oxygen or a halogen, the gap in r²SCAN was typically 30 to 50% narrower than HSE06's, which may itself be too wide.", "With spin–orbit coupling a gap in r²SCAN is usually too narrow, so it needn't be nearer the real one than the gap without."], "caution": "The crystal's structure or ground state is in some doubt; see the notes after the results.", "structure": {"cell": {"a": 5.074, "b": 5.712, "c": 7.704, "alpha": 87.35, "beta": 112.56, "gamma": 110.05}, "sites": [["Li", "2i", 0.3685, 0.0848, 0.7354], ["Au", "1a", 0, 0, 0], ["Au", "1g", 0, 0.5, 0.5], ["F", "2i", 0.0142, 0.1426, 0.2248], ["F", "2i", 0.1756, 0.7709, 0.1454], ["F", "2i", 0.2905, 0.8371, 0.556], ["F", "2i", 0.3218, 0.3765, 0.6425], ["F", "2i", 0.4037, 0.2044, 1.0272]], "relaxed_in": "r²SCAN", "starting_structure": "a calculated one from the Alexandria database"}, "values": {"filled_shells": {"Au 5d": {"electrons_per_atom": 8.3, "centre_eV": -4.24, "lower_mark_eV": -7.4, "upper_mark_eV": -0.3}, "F 2p": {"electrons_per_atom": 5.5, "centre_eV": -3.01, "lower_mark_eV": -5.9, "upper_mark_eV": -1.2}}, "shares_within_0.3_eV_of_the_valence_band_top_percent": {"F 2p": 56, "Au 5d": 43, "the rest": 1}, "shares_within_0.3_eV_of_the_conduction_band_bottom_percent": {"F 2p": 55, "Au 5d": 41, "the rest": 3}, "shares_of_the_highest_filled_state_percent": {"F 2p": 58, "Au 5d": 41, "the rest": 1}, "shares_of_the_lowest_empty_state_percent": {"F 2p": 55, "Au 5d": 42, "the rest": 4}}, "ground_state": {"method": "r²SCAN", "program": "our DFT code", "energy_above_hull_meV_per_atom": 27, "magnetic_order": "none"}, "notes_on_the_results": {"notes": ["The remaining notes are on the crystal's structure and ground state.", "The crystal's relaxation moved far from the starting structure.", "Started from a learned potential's guess instead, DFT relaxes the crystal into another form, with space group P-1 and 13.31 Å³ per atom, which is 9 meV per atom lower, and which the energy above the hull doesn't count."]}, "run_times": {"this_property": ["Our DFT code, r²SCAN single point with density of states (14 atoms, 120 k-points, 1,056-point k-mesh for the density of states): 45 s on 16 vCPUs (Intel Xeon)."]}}